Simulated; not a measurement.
{"formula": "CuAu6Sb", "space_group": "P4/mmm", "property": "band gap", "method": {"name": "HSE06, without phonons or spin–orbit coupling, but for the values that name the coupling", "program": "dft", "known_error": "In our tests HSE06 closed several narrow gaps, of up to 0.3 eV, and an optical one of 0.75 eV. A zero can also be false where the real crystal has a lower symmetry."}, "values": {"band_gap_eV": 0.0, "band_gap_with_spin_orbit_eV": 0.0}, "structure": {"cell": {"a": 4.061, "c": 8.677}, "sites": [["Cu", "1a", 0, 0, 0], ["Au", "1c", 0.5, 0.5, 0], ["Au", "1d", 0.5, 0.5, 0.5], ["Au", "4i", 0, 0.5, 0.2278], ["Sb", "1b", 0, 0, 0.5]], "relaxed_in": "r²SCAN", "starting_structure": "a calculated one from the Alexandria database"}, "ground_state": {"method": "r²SCAN", "program": "dft", "energy_above_hull_meV_per_atom": 93, "band_gap_eV": 0.0, "band_gap_with_spin_orbit_eV": 0.0, "magnetic_order": "none"}, "notes_on_the_results": {"notes": ["When HSE06 is made self-consistent with spin–orbit coupling, there is still no gap."]}, "run_times": {"this_property": ["HSE06 single point with band energies (8 atoms, 147 k-points, bands at 9 k-points): 30 s on 16 vCPUs (AMD EPYC).", "r²SCAN+SOC single point with band energies (8 atoms, 192 k-points, with a search for the band edges over many further k-points): 18 s on 16 vCPUs (AMD EPYC).", "HSE06+SOC single point with band energies (8 atoms, 147 k-points, bands at 3 k-points): 2.0 min on 32 vCPUs (Intel Xeon).", "Together these used 78 vCPU-minutes."]}}